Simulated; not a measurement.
{"formula": "Zr4ZnC2S", "space_group": "P-6m2", "property": "electric field gradients and quadrupole couplings", "method": {"name": "r²SCAN", "program": "dft", "known_error": "In our tests on 74 crystals, 83 quadrupole couplings of various elements lay typically 10% from the measured ones, and within 25% four times in five, though small ones can be far off."}, "notes": ["The gradients are for atoms at rest. Vzz is the tensor's principal value of largest size. A coupling is the size of eQVzz/h, for the isotope's tabulated quadrupole moment Q (Stone, IAEA, INDC(NDS)-0833, 2021). A site's number counts its element's sites in the structure's order.", "At Zr1, Zr2, C and S, a coarser mesh of k-points may change the gradient by up to a quarter, or by 0.04 × 10²¹ V/m² where it is small."], "structure": {"cell": {"a": 3.376, "c": 13.239}, "sites": [["Zr", "2g", 0, 0, 0.3614], ["Zr", "2h", "1/3", "2/3", 0.1728], ["Zn", "1a", 0, 0, 0], ["C", "2i", "2/3", "1/3", 0.2667], ["S", "1d", "1/3", "2/3", 0.5]], "relaxed_in": "r²SCAN", "starting_structure": "a calculated one from the Open Quantum Materials Database"}, "values": {"sites": {"Zr1": {"Vzz_1e21_V_per_m2": 0.11, "asymmetry": 0.0, "isotope": "91Zr", "quadrupole_coupling_size_MHz": 0.45, "highest_NQR_line_MHz": 0.135}, "Zr2": {"Vzz_1e21_V_per_m2": 4.48, "asymmetry": 0.0, "isotope": "91Zr", "quadrupole_coupling_size_MHz": 19.1, "highest_NQR_line_MHz": 5.72}, "Zn": {"Vzz_1e21_V_per_m2": -11.2, "asymmetry": 0.0, "Vzz_axis": "along c", "isotope": "67Zn", "quadrupole_coupling_size_MHz": 33.0, "highest_NQR_line_MHz": 9.91}, "C": {"Vzz_1e21_V_per_m2": 0.26, "asymmetry": 0.0}, "S": {"Vzz_1e21_V_per_m2": 2.78, "asymmetry": 0.0, "isotope": "33S", "quadrupole_coupling_size_MHz": 4.67, "highest_NQR_line_MHz": 2.33}}}, "ground_state": {"method": "r²SCAN", "program": "dft", "energy_above_hull_meV_per_atom": 60, "magnetic_order": "none"}, "run_times": {"this_property": ["r²SCAN single point with electric field gradients (8 atoms, 4,032 k-points): 12 s on 16 vCPUs (AMD EPYC).", "r²SCAN single point with electric field gradients (8 atoms, 1,805 k-points): 18 s on 4 vCPUs (AMD EPYC).", "Together these used 4.4 vCPU-minutes."]}}